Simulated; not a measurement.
{"series": "Knocking Al, kicked with any ligands of its own, off fluorinated α-Al₂O₃(0001), with 15.3 bridging F per nm², along the normal, after a modification (O replaced by 2 F)", "what_changes": "the coverage, and with it the site", "about": "These values are gathered from the members' own records, and the series may have further members that aren't given here. A pair of members is compared in the methods that have both. The methods disagree on it if two put it in opposite orders, each by more than any stated margin, and it's otherwise too close to tell if one is within that margin. Signs are counted likewise. A percentage is null where the mean size is within the margin. Agreement between methods doesn't show that they're right.", "quantities": [{"quantity": "the least kick that takes it off, in eV", "methods_and_checks": ["Molecular dynamics in r²SCAN in VASP, on few k-points, with each threshold found to within 3%. Where surfaces are compared, each has one site, chosen for its few bonds to the host, and beside a foreign atom if any is. It needn't be the easiest site. A group's atoms all get the same velocity, and the threshold for a recoil of just one of them could be quite different. A sample was searched again in other functionals. Three thresholds in r²SCAN were checked against electron-beam damage. A threshold's largest part is the energy to free an atom, which was checked by 24 elements' cohesive energies, without zero-point or spin–orbit terms. In r²SCAN those are a mean of 0.36 eV (6%) off, and the differences between elements 0.51 eV (25%), of which 94% have the right sign. The three thresholds meet the marks that were set beforehand, and those differences miss theirs, of 20%. Neither check has a surface of this sort, so it's unchecked."], "members": [{"member": "none: Al from atom 98, with 6 bonds to F and O", "note": "AlF₃ leaves. Its own record lists doubts.", "r²SCAN": 6.21}, {"member": "1 in the cell, or 0.7 per nm²: AlF from atom 102, with 3 bonds to F", "note": "AlF₂ leaves.", "r²SCAN": 17.5}, {"member": "2 in the cell, or 1.5 per nm²: AlF₂ from atom 93, with 3 bonds to F", "note": "Its own record lists doubts.", "r²SCAN": 11.2}, {"member": "3 in the cell, or 2.2 per nm²: AlF from atom 89, with 4 bonds to F", "note": "AlF₂ leaves.", "r²SCAN": 13.0}, {"member": "4 in the cell, or 2.9 per nm²: AlF from atom 87, with 5 bonds to F", "note": "AlF₃ leaves. Its own record lists doubts.", "r²SCAN": 6.66, "PBEsol": 6.36, "RPBE": 5.72}]}, {"quantity": "the frozen removal energy, in eV", "methods_and_checks": ["In VASP, on few k-points. The energy to take the kicked atoms far away with every atom frozen, theirs and the slab's, as single points on the r²SCAN structure. The slab and the free atoms are each neutral, and each the lowest that a few starting spins led to. The other methods start from r²SCAN's electronic states, and only rVV10 has long-range dispersion. Nothing relaxes, so it's more than a desorption energy. It can't be measured."], "members": [{"member": "none: Al from atom 98, with 6 bonds to F and O", "note": "Its own record lists doubts.", "r²SCAN": 19.0, "r²SCAN+rVV10": 19.16, "PBEsol": 18.35, "RPBE": 16.65, "HSE06": 19.45}, {"member": "1 in the cell, or 0.7 per nm²: AlF from atom 102, with 3 bonds to F", "r²SCAN": 13.19, "r²SCAN+rVV10": 13.34, "PBEsol": 12.27, "RPBE": 11.23, "HSE06": 13.59}, {"member": "2 in the cell, or 1.5 per nm²: AlF₂ from atom 93, with 3 bonds to F", "note": "Its own record lists doubts.", "r²SCAN": 8.58, "r²SCAN+rVV10": 8.76, "PBEsol": 8.01, "RPBE": 7.17, "HSE06": 8.92}, {"member": "3 in the cell, or 2.2 per nm²: AlF from atom 89, with 4 bonds to F", "r²SCAN": 13.53, "r²SCAN+rVV10": 13.67, "PBEsol": 12.64, "RPBE": 11.49, "HSE06": 13.96}, {"member": "4 in the cell, or 2.9 per nm²: AlF from atom 87, with 5 bonds to F", "note": "Its own record lists doubts.", "r²SCAN": 13.89, "r²SCAN+rVV10": 14.05, "PBEsol": 13.13, "RPBE": 11.79, "HSE06": 13.99}], "agreement": {"margin": 0.1, "all methods": {"on_each_member's_sign": {"agree": 5, "disagree": 0}, "on_each_pair's_order": {"agree": 9, "disagree": 0, "too_close_to_tell": 1}}, "r²SCAN+rVV10 against r²SCAN": {"on_each_member's_sign": {"agree": 5, "disagree": 0}, "on_each_pair's_order": {"agree": 10, "disagree": 0}, "mean_difference": 0.158, "mean_absolute_difference_as_percent_of_the_mean_size": 1.2, "mean_absolute_difference_in_changes_between_members_as_percent_of_their_mean_size": 0.4}, "PBEsol against r²SCAN": {"on_each_member's_sign": {"agree": 5, "disagree": 0}, "on_each_pair's_order": {"agree": 10, "disagree": 0}, "mean_difference": -0.758, "mean_absolute_difference_as_percent_of_the_mean_size": 5.6, "mean_absolute_difference_in_changes_between_members_as_percent_of_their_mean_size": 4.4}, "RPBE against r²SCAN": {"on_each_member's_sign": {"agree": 5, "disagree": 0}, "on_each_pair's_order": {"agree": 10, "disagree": 0}, "mean_difference": -1.97, "mean_absolute_difference_as_percent_of_the_mean_size": 14.5, "mean_absolute_difference_in_changes_between_members_as_percent_of_their_mean_size": 9.4}, "HSE06 against r²SCAN": {"on_each_member's_sign": {"agree": 5, "disagree": 0}, "on_each_pair's_order": {"agree": 9, "disagree": 0, "too_close_to_tell": 1}, "mean_difference": 0.344, "mean_absolute_difference_as_percent_of_the_mean_size": 2.5, "mean_absolute_difference_in_changes_between_members_as_percent_of_their_mean_size": 3.7}}}]}